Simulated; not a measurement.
{"formula": "Y2Ir5SnSi2", "space_group": "P4/mbm", "property": "plasma frequency and Fermi velocity", "method": {"name": "r²SCAN", "program": "The DFT code and BoltzTraP2 26.3.1", "known_error": "In our tests on 28 metals, its plasma frequencies missed the measured ones by 13% in the median and were mostly too high, most of all in the magnets Fe and FeSn, at 1.7 and 2.6 times the measured."}, "notes": ["BoltzTraP2 interpolated the bands from 1098 irreducible k-points. The sums over the Fermi surface are at 300 K, without spin–orbit coupling. The plasma frequency is Drude's, unscreened. All electrons are taken to have one mean free path λ, which isn't calculated. Correlations that make electrons heavier are left out."], "caution": "Some of these results are doubtful; see the notes after them.", "values": {"plasma_frequency_eV": 4.63, "rms_fermi_velocity_1e5_m_per_s": 7.09, "resistivity_times_mean_free_path_1e-16_ohm_m2": 17.3, "lowest_plasma_frequency_eV": 2.17, "highest_plasma_frequency_eV": 7.41, "resistivity_times_mean_free_path_along_best_axis_1e-16_ohm_m2": 7.04, "resistivity_times_mean_free_path_along_worst_axis_1e-16_ohm_m2": 62.7}, "structure": {"cell": {"a": 9.685, "c": 3.572}, "sites": [["Y", "4g", 0.1763, 0.6763, 0], ["Ir", "2c", 0, 0.5, 0.5], ["Ir", "8j", 0.069, 0.2169, 0.5], ["Sn", "2a", 0, 0, 0], ["Si", "4g", 0.3785, 0.8785, 0]], "relaxed_in": "r²SCAN", "starting_structure": "a calculated one from the Alexandria database"}, "ground_state": {"method": "r²SCAN", "program": "dft", "energy_above_hull_meV_per_atom": 66, "magnetic_order": "none"}, "notes_on_the_results": {"notes": ["The plasma frequency is 2.17 eV in the ab plane and 7.41 along c, with a root mean square of 4.63. On their own k-mesh, these sums have 0.27 states per eV and atom at the Fermi level.", "The resistivity times λ is 62.7 × 10⁻¹⁶ Ω m² in the ab plane and 7.04 along c, with a harmonic mean of 17.3.", "Its free electrons move almost only along one direction. Such a metal often opens a gap by a Peierls distortion, which needs a larger cell or less symmetry than the relaxation allows."]}, "run_times": {"this_property": ["r²SCAN single point with band energies, 10 runs (20 atoms, 126 k-points): from 20 s (bands at 36 k-points) to 1.9 min (bands at 549 k-points) on 16 vCPUs (Intel Xeon), summing to 9.3 min.", "BoltzTraP2, band interpolation and Boltzmann transport, 5 runs (20 atoms, 10 bands): from 3 s (36 irreducible k-points) to 9 s (1,098 irreducible k-points) on 4 vCPUs (AMD EPYC), summing to 23 s.", "Together these used 2.5 vCPU-hours."]}}